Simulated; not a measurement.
{"formula": "Ca2Al2Hf2O9", "space_group": "Pbcn", "property": "refractive index and optical absorption", "method": {"name": "r²SCAN by independent particles, moved to HSE06's gap, without excitons, local fields, phonons or spin–orbit coupling", "program": "dft", "known_error": "In our tests on 54 crystals with direct gaps over 1.2 eV, it missed the refractive index measured below the gap by 3% on average, while Abbe numbers were about a quarter too high, and absorption near the edge was often only half the measured."}, "notes": ["The onsets share the error of HSE06's gap. In our tests on 19 crystals other than halides to which it gave over 6 eV, HSE06 missed the measured gap, mostly an edge of absorption, by 0.65 eV on average, and was usually too narrow.", "Coordinates of k are in the reciprocal axes of the conventional cell.", "The remaining notes are on the crystal's structure and ground state.", "The gap in r²SCAN is typically 20 to 30% too narrow, by our tests."], "values": {"refractive_index_at_long_wavelengths": 1.82, "electronic_permittivity": 3.31, "refractive_index_at_589_nm": 1.84, "refractive_index_at_589_nm_by_polarisation": {"along a": 1.84, "along b": 1.86, "along c": 1.82}, "birefringence_at_long_wavelengths": 0.039, "birefringence_at_589_nm": 0.041, "abbe_number": 53, "onset_of_direct_absorption_at_1_per_μm_eV": 6.91, "onset_above_band_gap_eV": 0.07, "onset_of_direct_absorption_at_10_per_μm_eV": 7.12, "direct_absorption_at_589_nm_per_μm": 0, "efficiency_of_an_ideal_solar_cell_0.5_μm_thick_by_direct_absorption_percent": 0.0}, "structure": {"cell": {"a": 9.074, "b": 5.53, "c": 14.904}, "sites": [["Ca", "8d", 0.0643, 0.1392, 0.1442], ["Al", "8d", 0.1586, 0.3073, 0.528], ["Hf", "8d", 0.1537, 0.3587, 0.8326], ["O", "4c", 0, 0.4816, 0.25], ["O", "8d", 0.0125, 0.2318, 0.9266], ["O", "8d", 0.1636, 0.3108, 0.4095], ["O", "8d", 0.1645, 0.0309, 0.7724], ["O", "8d", 0.2279, 0.4227, 0.0723]], "relaxed_in": "r²SCAN", "starting_structure": "a guess, made by putting other elements into another crystal's structure, and relaxing or resizing it with learned potentials"}, "ground_state": {"method": "r²SCAN", "program": "dft", "energy_above_hull_meV_per_atom": 0, "magnetic_order": "none"}, "notes_on_the_results": {"notes": ["Every transition is moved up by 1.04 eV, which makes the least direct gap 6.84 eV, as in HSE06. That is also its band gap.", "The transition across r²SCAN's least direct gap, at a point near k = (0, 0.36, 0), is weak: its Kane energy 2|p|²/m is 0.24 eV, as a mean over polarisations (0.00 along a, 0.00 along b and 0.71 along c). The first transition at that point whose mean Kane energy is 1 eV or more lies 0.50 eV higher.", "Some polarisation reaches 1 per μm at 6.85 eV, and at 7.02 eV all of them do, a spread of 0.17 eV. By axis, it is first reached at 6.99 eV along a, 7.02 eV along b and 6.85 eV along c.", "Up to 14 eV, the mean ε₂, smoothed by 0.1 eV, has peaks of 4.3 at 8.9 eV and 4.3 at 10.3 eV."]}, "run_times": {"this_property": ["HSE06 single point with band energies (60 atoms, 8 k-points, bands at 6 k-points): 48 s on 32 vCPUs (AMD EPYC).", "r²SCAN single point with independent-particle optics (60 atoms, 30 k-points, 521 bands, k·p interpolation between the k-points): 2.6 min on 16 vCPUs (AMD EPYC).", "r²SCAN single point with independent-particle optics (60 atoms, 30 k-points, 1 k-point for the optics, 196 empty bands): 56 s on 16 vCPUs (AMD EPYC).", "Together these used 83 vCPU-minutes."]}}